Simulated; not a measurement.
{"material": "amorphous Ga₀.₈Sc₀.₂O₁.₅ on 4H-SiC", "family": "amorphous insulators on GaN and silicon carbide", "design": {"channel": "4H-SiC", "host": "Ga", "guest": "Sc", "share": 0.2, "nitrogen": 0}, "what": "band alignment of amorphous Ga₀.₈Sc₀.₂O₁.₅ on 4H-SiC(0001)", "method": "The line-up is the mean of 10 stacks in r²SCAN, and the insulator's edges are the median of 6 vibrating cells in dielectric-dependent PBE0. All were quenched with the learned potential PET-MAD. The channel's edges are HSE06's, with spin–orbit coupling. The code is our DFT code, but for the channel's lattice and spin–orbit shift and the permittivity, which are VASP's. The interfaces are abrupt, with no interlayer. A stack has a gap if r²SCAN gives it over 0.3 eV at its one k-point. The others are averaged in, and the barriers are unsound if they are the majority. The optical permittivity is from r²SCAN in VASP.", "check_against_measurements": {"summary": "Barriers for holes were compared with 18 photoemission values from three groups, mostly of simple oxides on GaN. A change of insulator within one group's values was 0.63 eV off, against 1.03 eV for predicting no change, but among the metal oxides alone it was hardly better than predicting no change. Barriers for electrons failed the same check (1.6 eV off, no better than no change), and oxynitrides, the interface's own dipole and the other properties are unchecked.", "properties": {"barrier for holes": {"bar": "missed, with an error in a change of 0.63 eV, where 0.5 was allowed and predicting no change gives 1.03", "least_change_taken_as_resolved": "0.65 eV"}}, "failed": {"barrier for electrons": "an error in a change of 1.63 eV, against a bar of 0.50 and 1.60 for predicting no change"}}, "known_limit": "Against 12 measured cases on GaN and SiC, ten of this method's conduction edges were within about 0.8 eV, as often high as low. MgO's was about 3 eV too low, and that of an oxide of Al and Ti 1.5 eV too high. So a change in the barrier for electrons between insulators was no better than predicting none.", "caveats": ["By our own rule, a cell is partly crystallised if its cations' strongest Bragg peak is over half a perfect crystal's. Glassy ones have 0.15 to 0.4 of it, and some lie between.", "The hybrid's gaps of these glasses can miss those of real films by about 2 eV either way. Silica's is 9.9 eV against a measured 8.9 (Afanas'ev and Stesmans, 2000), and MgO's barriers on GaN are 2.3 eV for holes and 0.1 for electrons, against a measured 1.2 and 2.8 (Supardan and colleagues, 2019)."], "percent_of_stacks_with_a_gap": 100.0, "channel_gap_ev": 3.137, "values": {"electron_barrier_ev": -0.609, "hole_barrier_ev": 2.62, "insulator_gap_ev": 5.148, "density_g_cm3": 4.606, "optical_permittivity": 3.448}, "standard_errors_of_sampling": {"electron_barrier_ev": 0.112, "hole_barrier_ev": 0.116, "insulator_gap_ev": 0.094, "density_g_cm3": 0.063, "optical_permittivity": 0.037}, "partly_crystallised_but_counted_with_the_rest": {"stacks": "0 of 10", "cells_of_the_glass": "0 of 6"}, "definitions": "The barrier for holes is the channel's valence edge less the insulator's, and that for electrons is the insulator's conduction edge less the channel's. By our own rule, the glass's valence edge passes over one filled level for every 20 anions, which in oxides usually puts it 0.2 to 0.7 eV under the highest, and with nitrogen can put it further. Its conduction edge passes over up to as many empty levels that are spread over fewer than ten atoms.", "run_times": ["r²SCAN and HSE06 on the channel's crystal in our DFT code (8 atoms): 8 s on 16 vCPUs (Intel Xeon).", "melt, quench and vibrations of the glass with PET-MAD, 6 runs (125 atoms): 1,047 to 1,181 s each on 4 vCPUs (Intel Xeon).", "r²SCAN relaxation of the glass in our DFT code, 6 runs (125 atoms): 151 to 430 s each on 16 vCPUs (AMD EPYC, Intel Xeon).", "levels of the glass in our DFT code, once with HSE06 and twice with dielectric-dependent PBE0, 6 runs (125 atoms): 502 to 1,189 s each on 16 vCPUs (AMD EPYC, Intel Xeon).", "melt and quench of the insulator on the channel with PET-MAD, 10 runs (290 atoms): 743 to 1,878 s each on 16 vCPUs (AMD EPYC, Intel Xeon).", "r²SCAN relaxation of the stack in our DFT code, 10 runs (386 atoms): 214 to 629 s each on 16 vCPUs (AMD EPYC, Intel Xeon)."]}